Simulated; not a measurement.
{"formula": "LiSr2PaS5", "space_group": "Cmc2_1", "property": "refractive index and optical absorption", "method": {"name": "r²SCAN+rVV10 by independent particles, moved to HSE06's gap, without excitons, local fields, phonons or spin–orbit coupling", "program": "dft", "known_error": "In our tests on 54 crystals with direct gaps over 1.2 eV, it missed the refractive index measured below the gap by 3% on average, while Abbe numbers were about a quarter too high, and absorption near the edge was often only half the measured."}, "notes": ["If p, d or f levels of Pa form a band edge, spin–orbit coupling mixes them, which can brighten a weak or forbidden transition, though not one that parity forbids. r²SCAN+rVV10 misplaces the f levels of Pa, so the transitions from or to them are unreliable.", "The onsets share the error of HSE06's gap. In our three tests on gaps that end in an empty f level, HSE06 without spin–orbit coupling lay 0 to 1.1 eV above the measured optical gap.", "Coordinates of k are in the reciprocal axes of the conventional cell.", "The remaining notes are on the crystal's structure and ground state.", "Few compounds of Pa have been made, so a missing competing phase is likelier than usual.", "The gap in r²SCAN+rVV10 is typically 20 to 30% too narrow, by our tests.", "With spin–orbit coupling a gap in r²SCAN+rVV10 is usually too narrow, so it needn't be nearer the real one than the gap without."], "structure": {"cell": {"a": 4.095, "b": 16.976, "c": 12.446}, "sites": [["Li", "4a", 0, 0.0484, 0], ["Sr", "4a", 0, 0.3816, 0.1387], ["Sr", "4a", 0, 0.4044, 0.7714], ["Pa", "4a", 0, 0.289, 0.4322], ["S", "4a", 0, -0.0006, 0.1741], ["S", "4a", 0, 0.1365, 0.4484], ["S", "4a", 0, 0.1994, 0.071], ["S", "4a", 0, 0.2208, 0.7891], ["S", "4a", 0, 0.4356, 0.4001]], "relaxed_in": "r²SCAN+rVV10", "starting_structure": "a calculated one from the Alexandria database"}, "values": {"refractive_index_at_long_wavelengths": 2.36, "electronic_permittivity": 5.57, "refractive_index_at_589_nm": 2.54, "refractive_index_at_589_nm_by_polarisation": {"along a": 2.57, "along b": 2.65, "along c": 2.4}, "birefringence_at_long_wavelengths": 0.197, "birefringence_at_589_nm": 0.251, "abbe_number": null, "onset_of_direct_absorption_at_1_per_μm_eV": 2.48, "onset_above_band_gap_eV": 0.07, "onset_of_direct_absorption_at_10_per_μm_eV": 3.12, "direct_absorption_at_589_nm_per_μm": 0, "efficiency_of_an_ideal_solar_cell_0.5_μm_thick_by_direct_absorption_percent": 12.4}, "ground_state": {"method": "r²SCAN+rVV10", "program": "dft", "energy_above_hull_meV_per_atom": 21, "magnetic_order": "none"}, "notes_on_the_results": {"notes": ["Every transition is moved up by 0.79 eV, which makes the least direct gap 2.41 eV, as in HSE06. That is also its band gap.", "The transition across r²SCAN+rVV10's least direct gap, at a point near k = (0.37, 0, 0), is forbidden or nearly so: its Kane energy 2|p|²/m is under 0.01 eV. The first transition at that point whose mean Kane energy is 1 eV or more lies 1.82 eV higher.", "The polarisations' onsets lie close together: their spread, from where one reaches 1 per μm to where all do, is 0.02 eV.", "Up to 9 eV, the mean ε₂, smoothed by 0.1 eV, has peaks of 4.9 at 4.8 eV and 6.4 at 7.5 eV.", "The mean index rises by 0.2515 from 656 to 486 nm, for an Abbe number of 6.1, which doesn't count, since the crystal absorbs at or near those wavelengths.", "Sunlight (AM1.5G) offers 7.4 mA/cm² above the band gap of 2.41 eV, of which a film 500 nm thick on a mirror, with no reflection at its front, absorbs 6.4. With only the radiative loss of a perfect absorber with that gap, a film's efficiency would be 12.4%.", "Spin–orbit coupling, which is left out, narrows the band gap by 0.12 eV, but hardly changes the least direct one."]}, "run_times": {"this_property": ["HSE06 single point with band energies (18 atoms, 24 k-points, bands at 6 k-points): 4.8 min on 16 vCPUs (Intel Xeon).", "r²SCAN+rVV10 single point with independent-particle optics (18 atoms, 81 k-points, 190 bands, k·p interpolation between the k-points): 55 s on 16 vCPUs (Intel Xeon).", "r²SCAN+rVV10 single point with independent-particle optics (18 atoms, 81 k-points, 1 k-point for the optics, 75 empty bands): 52 s on 16 vCPUs (Intel Xeon).", "Together these used 1.7 vCPU-hours."]}}